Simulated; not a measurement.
{"formula": "KPbSCl", "space_group": "R3m", "property": "relaxed structure and formation energy", "method": {"name": "r²SCAN+rVV10", "program": "dft"}, "notes": ["A learned potential took the relaxation's first steps, and DFT finished it. No distortion of lower symmetry was looked for, except any that an order of spins or orbitals brings, so the crystal may be unstable against one.", "The values with spin–orbit coupling rest on a further run, with no atom moved. All the others leave it out. In our tests on four compounds of Pb, formation energies lay 0.12 eV per atom below measured enthalpies on average without the coupling, and 0.03 below with it.", "The hull is built from a list of measured and predicted phases of these elements, in the same method. Most of those were relaxed by a learned potential and then loosely by DFT, which in a few left the potential's cell as it was.", "Without spin–orbit coupling, which lowers free atoms of Tl, Pb, Bi and Po, the cohesive energy is too high.", "The formation energy is relative to bcc K, fcc Pb, orthorhombic S₈ and Cl₂ molecules.", "Our list of phases has no other structure of this formula, so none was compared.", "Without spin–orbit coupling, the gap in r²SCAN+rVV10 of a halide of Tl or Pb is typically about 10% too narrow.", "With spin–orbit coupling a gap in r²SCAN+rVV10 is usually too narrow, so it needn't be nearer the real one than the gap without."], "structure": {"cell": {"a": 4.22, "c": 22.388}, "sites": [["K", "3a", 0, 0, 0], ["Pb", "3a", 0, 0, 0.4899], ["S", "3a", 0, 0, 0.7589], ["Cl", "3a", 0, 0, 0.2502]], "relaxed_in": "r²SCAN+rVV10", "before_relaxation": {"source": "a calculated one from the Alexandria database", "space_group": "R3m", "cell": {"a": 4.292, "c": 22.722}, "sites": [["K", "3a", 0, 0, 0], ["Pb", "3a", 0, 0, 0.4896], ["S", "3a", 0, 0, 0.7601], ["Cl", "3a", 0, 0, 0.2501]]}}, "values": {"formation_energy_eV_per_atom": -1.404, "energy_above_hull_meV_per_atom": 76, "cohesive_energy_eV_per_atom": 3.51, "band_gap_eV": 2.62, "gap_is_direct": false, "least_direct_gap_eV": 2.76, "density_g_per_cm3": 4.53, "volume_Å3_per_atom": 28.78, "magnetic_order": "none", "formation_energy_with_spin_orbit_eV_per_atom": -1.344, "band_gap_with_spin_orbit_eV": 2.24, "least_direct_gap_with_spin_orbit_eV": 2.36, "dimensions_of_bonding": 3, "is_polar": true, "nearest_neighbours_Å": {"Pb–S": 2.83, "K–Cl": 3.07}, "neighbours": {"K": "3 Cl at 3.07 Å and 3 S at 3.19 Å [KCl₃S₃ octahedron, angles 83 to 95°]", "Pb": "3 S at 2.83 Å and 3 Cl at 3.21 Å", "S": "3 Pb at 2.83 Å and 3 K at 3.19 Å", "Cl": "3 K at 3.07 Å and 3 Pb at 3.21 Å"}, "lowest_mixture_of_other_formulas": [{"formula": "KCl", "space_group": "Fm-3m", "share_of_atoms": 0.5, "formation_energy_eV_per_atom": -2.288, "structure_is_from": "the Materials Project"}, {"formula": "PbS", "space_group": "Fm-3m", "share_of_atoms": 0.5, "formation_energy_eV_per_atom": -0.671, "structure_is_from": "the Materials Project"}], "energy_above_that_mixture_meV_per_atom": 76}, "notes_on_the_results": {"notes": ["Through its 3 S and 3 Cl, Pb shares edges with 6 Pb. That count leaves out K.", "No moments survive from a start with parallel spins.", "The band gap is indirect, from a point near k = (0.07, 0.1, 1.37) to the zone-boundary point k = (0, 0, 1.5). At their nearest, the two edges' k-points lie 0.27 Å⁻¹ apart. The least direct gap lies at the zone-boundary point k = (0, 0, 1.5). Here k is in the reciprocal axes of the conventional cell."], "on_the_method": {"known_error": "On compounds with a large volume per atom in our tests, it missed measured formation enthalpies by 0.06 eV per atom and volumes by 1.7% on average. Its competing phases and elements may have used any of our builds. Put on one zero, their energies agreed within 0.13 meV per atom in nine of ten, but about one magnetic run in fifty ended in another state."}}, "run_times": {"relaxation_and_ground_state": ["The learned potential PET-MAD, first guess at the structure, which DFT may not use (4 atoms): 16 s on 4 vCPUs (AMD EPYC).", "r²SCAN+rVV10 single point, 2 runs (4 atoms): 4 s (50 k-points) and 5 s (81 k-points, spin-polarised) on 4 vCPUs (Intel Xeon).", "r²SCAN+rVV10 relaxation, 2 runs (4 atoms): 8 s (392 k-points, 2 steps) and 10 s (81 k-points, 8 steps) on 4 vCPUs (Intel Xeon).", "r²SCAN+rVV10 single point with band energies, 3 runs (4 atoms, 100 k-points): from 4 s (bands at 7 k-points) to 8 s (bands at 69 k-points) on 4 vCPUs (Intel Xeon), summing to 19 s.", "r²SCAN+rVV10+SOC single point with band energies (4 atoms, 50 k-points, bands at 11 k-points): 7 s on 4 vCPUs (Intel Xeon).", "r²SCAN+rVV10+SOC single point with band energies (4 atoms, 50 k-points, with a search for the band edges over many further k-points): 7 s on 16 vCPUs (Intel Xeon).", "Together these used 6.5 vCPU-minutes."]}}